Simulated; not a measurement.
{"formula": "NiS2", "space_group": "Pa-3", "property": "the gap in a hybrid made for molecules, with unscreened exchange at long range", "method": {"name": "a long-range corrected hybrid, starting from the crystal as relaxed in r²SCAN", "program": "dft", "settings": {"hybrid": "CAM-B3LYP"}, "run_in": "CAM-B3LYP", "as_run": ["The DFT code calculated the crystal as relaxed in r²SCAN, with no atom moved and in its magnetic order, in CAM-B3LYP, which has 19% exact exchange at short range and 65% at long range, with parameters fitted to molecules."], "in_general": "CAM-B3LYP (Yanai et al., 2004) and LC-ωPBE (Vydrov and Scuseria, 2006) lack a crystal's screening. Spin–orbit coupling and zero-point motion are left out. Allowing for those, in our tests CAM-B3LYP's gaps were 1 to 3 eV too wide in semiconductors and main-group oxides, and LC-ωPBE's 4 to 5, reaching 5 and 7 with partly filled d shells. CAM-B3LYP was within about 1 eV in alkali halides and alkaline-earth fluorides. The DFT code gives the levels and the moments. Our own scripts find the band edges, taking levels between the k-mesh's points from a like hybrid of shorter range."}, "notes": ["The DFT code calculated the crystal as relaxed in r²SCAN, with no atom moved and in its magnetic order, in CAM-B3LYP, which has 19% exact exchange at short range and 65% at long range, with parameters fitted to molecules."], "values": {"band_gap_by_CAM-B3LYP_in_eV": 5.14}, "structure": {"cell": {"a": 5.695}, "sites": [["Ni", "4a", 0, 0, 0], ["S", "8c", 0.3953, 0.3953, 0.3953]], "relaxed_in": "r²SCAN", "starting_structure": "a measured one from the Crystallography Open Database"}, "notes_on_the_results": {"notes": ["Band gap (CAM-B3LYP): 5.14 eV, indirect. The least direct gap is 5.38 eV. That is in the zone of the magnetic cell, which is twice as large as the crystal's primitive cell and folds its bands. r²SCAN's own gap is 0.55 eV, and its least direct gap is 0.82 eV.", "Moments in CAM-B3LYP: Ni 1.51 (1.30 before) μB, with a net moment of 0.00 μB per formula unit."]}, "run_times": {"this_calculation": ["CAM-B3LYP single point (24 atoms, 3×3×3 k-mesh, spin-polarised): 13 min on 16 vCPUs (Intel Xeon).", "The DFT code, double-range-separated hybrid single point with band energies (24 atoms, 3×3×3 k-mesh, bands at 5 k-points, spin-polarised): 5.5 min on 16 vCPUs (AMD EPYC).", "Together these used 4.9 vCPU-hours."]}}